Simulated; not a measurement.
{"material": "amorphous La₀.₆Mg₀.₄O₀.₇₉N₀.₃₄ on GaN", "family": "amorphous insulators on GaN and silicon carbide", "design": {"channel": "GaN", "host": "La", "guest": "Mg", "share": 0.4, "nitrogen": 0.3}, "what": "one periodic stack of amorphous La₀.₆Mg₀.₄O₀.₇₉N₀.₃₄ and GaN(0001), with two interfaces", "formula": "Ga120La33Mg22H18N141O49", "method": "Quenched from the melt with the learned potential PET-MAD, and partly relaxed in r²SCAN with the channel's inner planes held. The barriers use this stack's line-up, HSE06 edges for the channel, and dielectric-dependent PBE0 edges for the vibrating glass. The channel is two mirrored halves, whose backs are capped with hydrogen and face each other across a gap.", "check_against_measurements": {"summary": "Barriers for holes were compared with 18 photoemission values from three groups, mostly of simple oxides on GaN. A change of insulator within one group's values was 0.63 eV off, against 1.03 eV for predicting no change, but among the metal oxides alone it was hardly better than predicting no change. Barriers for electrons failed the same check (1.6 eV off, no better than no change), and oxynitrides, the interface's own dipole and the other properties are unchecked.", "properties": {"barrier for holes": {"bar": "missed, with an error in a change of 0.63 eV, where 0.5 was allowed and predicting no change gives 1.03", "least_change_taken_as_resolved": "0.65 eV"}}, "failed": {"barrier for electrons": "an error in a change of 1.63 eV, against a bar of 0.50 and 1.60 for predicting no change"}}, "known_limit": "Against 12 measured cases on GaN and SiC, ten of this method's conduction edges were within about 0.8 eV, as often high as low. MgO's was about 3 eV too low, and that of an oxide of Al and Ti 1.5 eV too high. So a change in the barrier for electrons between insulators was no better than predicting none.", "caveats": ["By our own rule, a cell is partly crystallised if its cations' strongest Bragg peak is over half a perfect crystal's. Glassy ones have 0.15 to 0.4 of it, and some lie between.", "The hybrid's gaps of these glasses can miss those of real films by about 2 eV either way. Silica's is 9.9 eV against a measured 8.9 (Afanas'ev and Stesmans, 2000), and MgO's barriers on GaN are 2.3 eV for holes and 0.1 for electrons, against a measured 1.2 and 2.8 (Supardan and colleagues, 2019)."], "against_photoemission": "This very pair wasn't compared. In the check's La₂O₃ on GaN, the barrier for holes is 0.97 eV below one group's measured value. Nitrogen moves the valence edge, and this design may miss by another amount.", "quench_ps": 13.8, "partly_crystallised": false, "strongest_bragg_peak_of_the_cations": 0.36, "barriers_ev": {"electrons": 0.656, "holes": -0.819}, "r2scan_gap_at_one_k_point_ev": 1.41, "largest_force_left_ev_angstrom": 0.155, "structure_from_learned_potential": {"lattice_angstrom": [[9.567, 5.524, 0.0], [-9.567, 5.524, 0.0], [0.0, 0.0, 49.837]], "sites_fractional": [["Ga", 0.0009, 0.4939, 0.5673], ["Ga", 0.1754, 0.8307, 0.5658], ["Ga", 0.9766, 0.9844, 0.5634], ["Ga", 0.1587, 0.3198, 0.566], ["Ga", 0.3336, 0.6587, 0.5566], ["Ga", 0.3236, 0.1607, 0.5626], ["Ga", 0.4978, 0.5097, 0.5651], ["Ga", 0.6848, 0.8342, 0.5665], ["Ga", 0.5118, 0.99, 0.5626], ["Ga", 0.6491, 0.3248, 0.5639], ["Ga", 0.8363, 0.6633, 0.5567], ["Ga", 0.8326, 0.1689, 0.5545], ["N", 0.1657, 0.6621, 0.5507], ["N", 0.3416, 0.9974, 0.5517], ["N", 0.1514, 0.152, 0.5506], ["N", 0.323, 0.4868, 0.5499], ["N", 0.5076, 0.822, 0.5501], ["N", 0.4892, 0.3353, 0.5508], ["N", 0.6702, 0.6657, 0.5495], ["N", 0.8256, 0.0007, 0.5471], ["N", 0.6636, 0.1663, 0.5492], ["N", 0.8288, 0.4904, 0.5516], ["N", 0.007, 0.8307, 0.5507], ["N", 0.0024, 0.3333, 0.5501], ["Ga", 0.1649, 0.6664, 0.5109], ["Ga", 0.3342, 0.9996, 0.5117], ["Ga", 0.1644, 0.1653, 0.5114], ["Ga", 0.3321, 0.4962, 0.5105], ["Ga", 0.5027, 0.8332, 0.5105], ["Ga", 0.4983, 0.3341, 0.5115], ["Ga", 0.6653, 0.6666, 0.5104], ["Ga", 0.8325, 0.9984, 0.509], ["Ga", 0.6646, 0.1668, 0.5097], ["Ga", 0.8329, 0.4969, 0.5111], ["Ga", 0.0029, 0.835, 0.5107], ["Ga", 0.0035, 0.3359, 0.5105], ["N", 0.0, 0.5, 0.498], ["N", 0.1667, 0.8333, 0.498], ["N", 0.0, 0.0, 0.498], ["N", 0.1667, 0.3333, 0.498], ["N", 0.3333, 0.6667, 0.498], ["N", 0.3333, 0.1667, 0.498], ["N", 0.5, 0.5, 0.498], ["N", 0.6667, 0.8333, 0.498], ["N", 0.5, 0.0, 0.498], ["N", 0.6667, 0.3333, 0.498], ["N", 0.8333, 0.6667, 0.498], ["N", 0.8333, 0.1667, 0.498], ["Ga", 0.0, 0.5, 0.4588], ["Ga", 0.1667, 0.8333, 0.4588], ["Ga", 0.0, 0.0, 0.4588], ["Ga", 0.1667, 0.3333, 0.4588], ["Ga", 0.3333, 0.6667, 0.4588], ["Ga", 0.3333, 0.1667, 0.4588], ["Ga", 0.5, 0.5, 0.4588], ["Ga", 0.6667, 0.8333, 0.4588], ["Ga", 0.5, 0.0, 0.4588], ["Ga", 0.6667, 0.3333, 0.4588], ["Ga", 0.8333, 0.6667, 0.4588], ["Ga", 0.8333, 0.1667, 0.4588], ["N", 0.1667, 0.6667, 0.4459], ["N", 0.3333, 1.0, 0.4459], ["N", 0.1667, 0.1667, 0.4459], ["N", 0.3333, 0.5, 0.4459], ["N", 0.5, 0.8333, 0.4459], ["N", 0.5, 0.3333, 0.4459], ["N", 0.6667, 0.6667, 0.4459], ["N", 0.8333, 1.0, 0.4459], ["N", 0.6667, 0.1667, 0.4459], ["N", 0.8333, 0.5, 0.4459], ["N", 0.0, 0.8333, 0.4459], ["N", 1.0, 0.3333, 0.4459], ["Ga", 0.1667, 0.6667, 0.4066], ["Ga", 0.3333, 1.0, 0.4066], ["Ga", 0.1667, 0.1667, 0.4066], ["Ga", 0.3333, 0.5, 0.4066], ["Ga", 0.5, 0.8333, 0.4066], ["Ga", 0.5, 0.3333, 0.4066], ["Ga", 0.6667, 0.6667, 0.4066], ["Ga", 0.8333, 1.0, 0.4066], ["Ga", 0.6667, 0.1667, 0.4066], ["Ga", 0.8333, 0.5, 0.4066], ["Ga", 0.0, 0.8333, 0.4066], ["Ga", 1.0, 0.3333, 0.4066], ["N", 0.0, 0.5, 0.3938], ["N", 0.1667, 0.8333, 0.3938], ["N", 0.0, 0.0, 0.3938], ["N", 0.1667, 0.3333, 0.3938], ["N", 0.3333, 0.6667, 0.3938], ["N", 0.3333, 0.1667, 0.3938], ["N", 0.5, 0.5, 0.3938], ["N", 0.6667, 0.8333, 0.3938], ["N", 0.5, 0.0, 0.3938], ["N", 0.6667, 0.3333, 0.3938], ["N", 0.8333, 0.6667, 0.3938], ["N", 0.8333, 0.1667, 0.3938], ["Ga", 0.0, 0.5, 0.3545], ["Ga", 0.1667, 0.8333, 0.3545], ["Ga", 0.0, 0.0, 0.3545], ["Ga", 0.1667, 0.3333, 0.3545], ["Ga", 0.3333, 0.6667, 0.3545], ["Ga", 0.3333, 0.1667, 0.3545], ["Ga", 0.5, 0.5, 0.3545], ["Ga", 0.6667, 0.8333, 0.3545], ["Ga", 0.5, 0.0, 0.3545], ["Ga", 0.6667, 0.3333, 0.3545], ["Ga", 0.8333, 0.6667, 0.3545], ["Ga", 0.8333, 0.1667, 0.3545], ["N", 0.1667, 0.6667, 0.3417], ["N", 0.3333, 1.0, 0.3417], ["N", 0.1667, 0.1667, 0.3417], ["N", 0.3333, 0.5, 0.3417], ["N", 0.5, 0.8333, 0.3417], ["N", 0.5, 0.3333, 0.3417], ["N", 0.6667, 0.6667, 0.3417], ["N", 0.8333, 1.0, 0.3417], ["N", 0.6667, 0.1667, 0.3417], ["N", 0.8333, 0.5, 0.3417], ["N", 0.0, 0.8333, 0.3417], ["N", 1.0, 0.3333, 0.3417], ["H", 0.3333, 1.0, 0.3212], ["H", 0.1667, 0.1667, 0.3212], ["H", 0.3333, 0.5, 0.3212], ["H", 0.5, 0.8333, 0.3212], ["H", 0.6667, 0.6667, 0.3212], ["H", 0.6667, 0.1667, 0.3212], ["H", 0.8333, 0.5, 0.3212], ["H", 0.0, 0.8333, 0.3212], ["H", 1.0, 0.3333, 0.3212], ["Ga", 0.0224, 0.5093, 0.9966], ["Ga", 0.1573, 0.8508, 0.9998], ["Ga", 0.0105, 0.9889, 0.9998], ["Ga", 0.1789, 0.3274, 0.0015], ["Ga", 0.3525, 0.6766, 0.9975], ["Ga", 0.3346, 0.1813, 0.0014], ["Ga", 0.4783, 0.4787, 0.9997], ["Ga", 0.6797, 0.8339, 0.9981], ["Ga", 0.4939, 0.9999, 0.0005], ["Ga", 0.6758, 0.3354, 0.9951], ["Ga", 0.8275, 0.656, 0.0077], ["Ga", 0.8287, 0.1591, 0.9994], ["N", 0.1797, 0.6838, 0.0094], ["N", 0.3306, 0.0083, 0.0132], ["N", 0.1615, 0.1583, 0.0154], ["N", 0.3313, 0.5054, 0.0143], ["N", 0.5145, 0.8412, 0.0122], ["N", 0.5128, 0.3352, 0.0128], ["N", 0.656, 0.6542, 0.0108], ["N", 0.8437, 0.9994, 0.0116], ["N", 0.6665, 0.1673, 0.0122], ["N", 0.8449, 0.4966, 0.0112], ["N", 0.9877, 0.8216, 0.017], ["N", 0.0053, 0.3316, 0.0099], ["Ga", 0.1689, 0.6694, 0.0506], ["Ga", 0.3332, 0.0012, 0.0522], ["Ga", 0.1658, 0.1653, 0.0535], ["Ga", 0.3331, 0.5014, 0.0528], ["Ga", 0.5018, 0.8344, 0.0515], ["Ga", 0.5026, 0.3335, 0.052], ["Ga", 0.6632, 0.6656, 0.0523], ["Ga", 0.8351, 0.0002, 0.0514], ["Ga", 0.6662, 0.167, 0.0514], ["Ga", 0.8345, 0.4963, 0.052], ["Ga", 0.0004, 0.8338, 0.0546], ["Ga", 0.0006, 0.333, 0.051], ["N", 0.0, 0.5, 0.065], ["N", 0.1667, 0.8333, 0.065], ["N", 0.0, 0.0, 0.065], ["N", 0.1667, 0.3333, 0.065], ["N", 0.3333, 0.6667, 0.065], ["N", 0.3333, 0.1667, 0.065], ["N", 0.5, 0.5, 0.065], ["N", 0.6667, 0.8333, 0.065], ["N", 0.5, 0.0, 0.065], ["N", 0.6667, 0.3333, 0.065], ["N", 0.8333, 0.6667, 0.065], ["N", 0.8333, 0.1667, 0.065], ["Ga", 0.0, 0.5, 0.1042], ["Ga", 0.1667, 0.8333, 0.1042], ["Ga", 0.0, 0.0, 0.1042], ["Ga", 0.1667, 0.3333, 0.1042], ["Ga", 0.3333, 0.6667, 0.1042], ["Ga", 0.3333, 0.1667, 0.1042], ["Ga", 0.5, 0.5, 0.1042], ["Ga", 0.6667, 0.8333, 0.1042], ["Ga", 0.5, 0.0, 0.1042], ["Ga", 0.6667, 0.3333, 0.1042], ["Ga", 0.8333, 0.6667, 0.1042], ["Ga", 0.8333, 0.1667, 0.1042], ["N", 0.1667, 0.6667, 0.1171], ["N", 0.3333, 1.0, 0.1171], ["N", 0.1667, 0.1667, 0.1171], ["N", 0.3333, 0.5, 0.1171], ["N", 0.5, 0.8333, 0.1171], ["N", 0.5, 0.3333, 0.1171], ["N", 0.6667, 0.6667, 0.1171], ["N", 0.8333, 1.0, 0.1171], ["N", 0.6667, 0.1667, 0.1171], ["N", 0.8333, 0.5, 0.1171], ["N", 0.0, 0.8333, 0.1171], ["N", 1.0, 0.3333, 0.1171], ["Ga", 0.1667, 0.6667, 0.1563], ["Ga", 0.3333, 1.0, 0.1563], ["Ga", 0.1667, 0.1667, 0.1563], ["Ga", 0.3333, 0.5, 0.1563], ["Ga", 0.5, 0.8333, 0.1563], ["Ga", 0.5, 0.3333, 0.1563], ["Ga", 0.6667, 0.6667, 0.1563], ["Ga", 0.8333, 1.0, 0.1563], ["Ga", 0.6667, 0.1667, 0.1563], ["Ga", 0.8333, 0.5, 0.1563], ["Ga", 0.0, 0.8333, 0.1563], ["Ga", 1.0, 0.3333, 0.1563], ["N", 0.0, 0.5, 0.1692], ["N", 0.1667, 0.8333, 0.1692], ["N", 0.0, 0.0, 0.1692], ["N", 0.1667, 0.3333, 0.1692], ["N", 0.3333, 0.6667, 0.1692], ["N", 0.3333, 0.1667, 0.1692], ["N", 0.5, 0.5, 0.1692], ["N", 0.6667, 0.8333, 0.1692], ["N", 0.5, 0.0, 0.1692], ["N", 0.6667, 0.3333, 0.1692], ["N", 0.8333, 0.6667, 0.1692], ["N", 0.8333, 0.1667, 0.1692], ["Ga", 0.0, 0.5, 0.2085], ["Ga", 0.1667, 0.8333, 0.2085], ["Ga", 0.0, 0.0, 0.2085], ["Ga", 0.1667, 0.3333, 0.2085], ["Ga", 0.3333, 0.6667, 0.2085], ["Ga", 0.3333, 0.1667, 0.2085], ["Ga", 0.5, 0.5, 0.2085], ["Ga", 0.6667, 0.8333, 0.2085], ["Ga", 0.5, 0.0, 0.2085], ["Ga", 0.6667, 0.3333, 0.2085], ["Ga", 0.8333, 0.6667, 0.2085], ["Ga", 0.8333, 0.1667, 0.2085], ["N", 0.1667, 0.6667, 0.2213], ["N", 0.3333, 1.0, 0.2213], ["N", 0.1667, 0.1667, 0.2213], ["N", 0.3333, 0.5, 0.2213], ["N", 0.5, 0.8333, 0.2213], ["N", 0.5, 0.3333, 0.2213], ["N", 0.6667, 0.6667, 0.2213], ["N", 0.8333, 1.0, 0.2213], ["N", 0.6667, 0.1667, 0.2213], ["N", 0.8333, 0.5, 0.2213], ["N", 0.0, 0.8333, 0.2213], ["N", 1.0, 0.3333, 0.2213], ["H", 0.3333, 1.0, 0.2418], ["H", 0.1667, 0.1667, 0.2418], ["H", 0.3333, 0.5, 0.2418], ["H", 0.5, 0.8333, 0.2418], ["H", 0.6667, 0.6667, 0.2418], ["H", 0.6667, 0.1667, 0.2418], ["H", 0.8333, 0.5, 0.2418], ["H", 0.0, 0.8333, 0.2418], ["H", 1.0, 0.3333, 0.2418], ["O", 0.1854, 0.3486, 0.8942], ["Mg", 0.4871, 0.0841, 0.8141], ["O", 0.1797, 0.6548, 0.806], ["N", 0.3392, 0.3225, 0.8322], ["N", 0.0036, 0.1172, 0.8063], ["La", 0.7895, 0.8088, 0.8739], ["N", 0.3956, 0.2241, 0.72], ["La", 0.2812, 0.4674, 0.9406], ["N", 0.8409, 0.2283, 0.7568], ["O", 0.8107, 0.0838, 0.8738], ["La", 0.7861, 0.5259, 0.6769], ["O", 0.0553, 0.6889, 0.8678], ["O", 0.0618, 0.5071, 0.9592], ["N", 0.775, 0.2362, 0.6459], ["La", 0.9139, 0.6504, 0.7446], ["La", 0.8473, 0.8465, 0.7926], ["La", 0.8477, 0.5002, 0.8428], ["N", 0.3946, 0.6808, 0.9602], ["O", 0.506, 0.5528, 0.92], ["La", 0.53, 0.6345, 0.7437], ["O", 0.9316, 0.2813, 0.9152], ["N", 0.0923, 0.5989, 0.7361], ["Mg", 0.5168, 0.8453, 0.6847], ["Mg", 0.8029, 0.0125, 0.9384], ["Mg", 0.6058, 0.1361, 0.9466], ["N", 0.4987, 0.5787, 0.6002], ["La", 0.6681, 0.4536, 0.919], ["Mg", 0.5965, 0.3802, 0.7284], ["La", 0.2676, 0.7946, 0.9434], ["O", 0.5975, 0.6428, 0.7901], ["La", 0.171, 0.8364, 0.6781], ["O", 0.0207, 0.9678, 0.8712], ["Mg", 0.9969, 0.1618, 0.8952], ["Mg", 0.9358, 0.3876, 0.7271], ["La", 0.4953, 0.1375, 0.6879], ["O", 0.8252, 0.5605, 0.6287], ["O", 0.6814, 0.4433, 0.7638], ["N", 0.9997, 0.4777, 0.6039], ["Mg", 0.5773, 0.7275, 0.9399], ["O", 0.5796, 0.4865, 0.6554], ["O", 0.9434, 0.7449, 0.7021], ["O", 0.0159, 0.8139, 0.646], ["O", 0.6942, 0.0176, 0.6955], ["O", 0.2918, 0.1406, 0.599], ["Mg", 0.0342, 0.6618, 0.624], ["O", 0.8797, 0.7306, 0.9115], ["Mg", 0.4982, 0.5754, 0.6792], ["La", 0.5646, 0.4342, 0.8098], ["La", 0.0302, 0.1942, 0.7612], ["O", 0.8121, 0.4179, 0.8886], ["Mg", 0.8167, 0.2239, 0.6856], ["O", 0.4229, 0.2744, 0.9046], ["La", 0.0404, 0.3495, 0.6381], ["O", 0.987, 0.0447, 0.927], ["La", 0.8536, 0.9069, 0.7039], ["N", 0.4012, 0.6603, 0.7048], ["O", 0.3572, 0.6164, 0.8464], ["O", 0.6054, 0.284, 0.5993], ["O", 0.5338, 0.9541, 0.8324], ["O", 0.235, 0.9535, 0.9144], ["O", 0.9497, 0.0874, 0.6519], ["N", 0.4244, 0.9052, 0.6554], ["La", 0.1847, 0.0816, 0.8356], ["La", 0.6414, 0.0174, 0.744], ["O", 0.7302, 0.8677, 0.8294], ["N", 0.6753, 0.2896, 0.8182], ["La", 0.3069, 0.0406, 0.7536], ["O", 0.2703, 0.9652, 0.8062], ["N", 0.7298, 0.3333, 0.7054], ["O", 0.5236, 0.101, 0.7726], ["O", 0.7876, 0.141, 0.9624], ["La", 0.0746, 0.0186, 0.6256], ["Mg", 0.7088, 0.2872, 0.7771], ["Mg", 0.1081, 0.7822, 0.7956], ["O", 0.0632, 0.8601, 0.7639], ["Mg", 0.0681, 0.8394, 0.8921], ["O", 0.746, 0.8369, 0.9623], ["N", 0.3189, 0.322, 0.9729], ["O", 0.5541, 0.9673, 0.5979], ["Mg", 0.3098, 0.7408, 0.7292], ["N", 0.2854, 0.1063, 0.6602], ["O", 0.2029, 0.4167, 0.7759], ["La", 0.4178, 0.0477, 0.6195], ["O", 0.6776, 0.8629, 0.9111], ["Mg", 0.8858, 0.3392, 0.9489], ["Mg", 0.1962, 0.5267, 0.6887], ["Mg", 0.7839, 0.3751, 0.618], ["O", 0.053, 0.081, 0.7201], ["La", 0.2245, 0.2344, 0.6921], ["N", 0.5757, 0.0918, 0.9065], ["La", 0.1774, 0.4032, 0.8216], ["La", 0.5379, 0.9051, 0.8847], ["Mg", 0.7672, 0.2224, 0.8924], ["O", 0.9859, 0.3769, 0.8479], ["O", 0.138, 0.6263, 0.6573], ["O", 0.5993, 0.7652, 0.6567], ["Mg", 0.9198, 0.8492, 0.9435], ["O", 0.0197, 0.3445, 0.6948], ["O", 0.3316, 0.0089, 0.8595], ["O", 0.1513, 0.2929, 0.6026], ["La", 0.2213, 0.1267, 0.9369], ["N", 0.699, 0.3482, 0.9569], ["O", 0.6548, 0.5542, 0.8546], ["Mg", 0.194, 0.5852, 0.7703], ["O", 0.4474, 0.9896, 0.9644], ["N", 0.2882, 0.4539, 0.6576], ["N", 0.8458, 0.8932, 0.5942], ["La", 0.2615, 0.7858, 0.8465], ["O", 0.3728, 0.9367, 0.7186], ["O", 0.1971, 0.8253, 0.6025], ["N", 0.098, 0.9303, 0.969], ["O", 0.6335, 0.5649, 0.7097], ["O", 0.2943, 0.7067, 0.9027], ["N", 0.7481, 0.8679, 0.7466], ["La", 0.7161, 0.0131, 0.6361], ["La", 0.3565, 0.6877, 0.6336], ["La", 0.4928, 0.752, 0.8104], ["O", 0.9118, 0.6873, 0.808], ["La", 0.0676, 0.4897, 0.8904], ["O", 0.4038, 0.7431, 0.7637], ["La", 0.806, 0.1244, 0.8294], ["La", 0.4151, 0.4466, 0.8749], ["Mg", 0.4065, 0.0992, 0.8933], ["La", 0.7139, 0.6857, 0.6248], ["La", 0.3876, 0.3622, 0.6256]]}, "structure_after_r2scan": {"lattice_angstrom": [[9.567, 5.524, 0.0], [-9.567, 5.524, 0.0], [0.0, 0.0, 49.837]], "sites_fractional": [["Ga", 0.0045, 0.5007, 0.5677], ["Ga", 0.1787, 0.8308, 0.5665], ["Ga", 0.9754, 0.9856, 0.5631], ["Ga", 0.1568, 0.3225, 0.5653], ["Ga", 0.3524, 0.6561, 0.5644], ["Ga", 0.323, 0.1656, 0.5626], ["Ga", 0.4955, 0.5123, 0.5637], ["Ga", 0.6823, 0.838, 0.5657], ["Ga", 0.5057, 0.9907, 0.5636], ["Ga", 0.6518, 0.3282, 0.5628], ["Ga", 0.8371, 0.6629, 0.5573], ["Ga", 0.8319, 0.169, 0.5549], ["N", 0.1786, 0.6648, 0.5526], ["N", 0.3394, 0.0014, 0.5518], ["N", 0.1499, 0.1539, 0.5506], ["N", 0.3209, 0.4835, 0.5487], ["N", 0.5093, 0.8283, 0.5504], ["N", 0.4902, 0.3378, 0.5504], ["N", 0.6722, 0.6678, 0.5498], ["N", 0.8271, 0.0028, 0.5463], ["N", 0.662, 0.1654, 0.5497], ["N", 0.8302, 0.4922, 0.5507], ["N", 0.0073, 0.8309, 0.5514], ["N", 0.0001, 0.3358, 0.5504], ["Ga", 0.169, 0.6665, 0.5128], ["Ga", 0.334, 0.9998, 0.512], ["Ga", 0.1641, 0.1659, 0.5116], ["Ga", 0.3312, 0.4979, 0.5106], ["Ga", 0.5011, 0.8323, 0.5114], ["Ga", 0.4979, 0.3346, 0.5114], ["Ga", 0.6659, 0.6669, 0.5105], ["Ga", 0.8324, 0.9988, 0.5088], ["Ga", 0.6641, 0.1661, 0.5102], ["Ga", 0.8335, 0.4975, 0.5111], ["Ga", 0.0035, 0.8348, 0.5111], ["Ga", 0.0033, 0.3365, 0.5109], ["N", 0.0, 0.5, 0.498], ["N", 0.1667, 0.8333, 0.498], ["N", 0.0, 0.0, 0.498], ["N", 0.1667, 0.3333, 0.498], ["N", 0.3333, 0.6667, 0.498], ["N", 0.3333, 0.1667, 0.498], ["N", 0.5, 0.5, 0.498], ["N", 0.6667, 0.8333, 0.498], ["N", 0.5, 0.0, 0.498], ["N", 0.6667, 0.3333, 0.498], ["N", 0.8333, 0.6667, 0.498], ["N", 0.8333, 0.1667, 0.498], ["Ga", 0.0, 0.5, 0.4588], ["Ga", 0.1667, 0.8333, 0.4588], ["Ga", 0.0, 0.0, 0.4588], ["Ga", 0.1667, 0.3333, 0.4588], ["Ga", 0.3333, 0.6667, 0.4588], ["Ga", 0.3333, 0.1667, 0.4588], ["Ga", 0.5, 0.5, 0.4588], ["Ga", 0.6667, 0.8333, 0.4588], ["Ga", 0.5, 0.0, 0.4588], ["Ga", 0.6667, 0.3333, 0.4588], ["Ga", 0.8333, 0.6667, 0.4588], ["Ga", 0.8333, 0.1667, 0.4588], ["N", 0.1667, 0.6667, 0.4459], ["N", 0.3333, 1.0, 0.4459], ["N", 0.1667, 0.1667, 0.4459], ["N", 0.3333, 0.5, 0.4459], ["N", 0.5, 0.8333, 0.4459], ["N", 0.5, 0.3333, 0.4459], ["N", 0.6667, 0.6667, 0.4459], ["N", 0.8333, 1.0, 0.4459], ["N", 0.6667, 0.1667, 0.4459], ["N", 0.8333, 0.5, 0.4459], ["N", 0.0, 0.8333, 0.4459], ["N", 1.0, 0.3333, 0.4459], ["Ga", 0.1667, 0.6667, 0.4066], ["Ga", 0.3333, 1.0, 0.4066], ["Ga", 0.1667, 0.1667, 0.4066], ["Ga", 0.3333, 0.5, 0.4066], ["Ga", 0.5, 0.8333, 0.4066], ["Ga", 0.5, 0.3333, 0.4066], ["Ga", 0.6667, 0.6667, 0.4066], ["Ga", 0.8333, 1.0, 0.4066], ["Ga", 0.6667, 0.1667, 0.4066], ["Ga", 0.8333, 0.5, 0.4066], ["Ga", 0.0, 0.8333, 0.4066], ["Ga", 1.0, 0.3333, 0.4066], ["N", 0.0, 0.5, 0.3938], ["N", 0.1667, 0.8333, 0.3938], ["N", 0.0, 0.0, 0.3938], ["N", 0.1667, 0.3333, 0.3938], ["N", 0.3333, 0.6667, 0.3938], ["N", 0.3333, 0.1667, 0.3938], ["N", 0.5, 0.5, 0.3938], ["N", 0.6667, 0.8333, 0.3938], ["N", 0.5, 0.0, 0.3938], ["N", 0.6667, 0.3333, 0.3938], ["N", 0.8333, 0.6667, 0.3938], ["N", 0.8333, 0.1667, 0.3938], ["Ga", 0.0, 0.5, 0.3545], ["Ga", 0.1667, 0.8333, 0.3545], ["Ga", 0.0, 0.0, 0.3545], ["Ga", 0.1667, 0.3333, 0.3545], ["Ga", 0.3333, 0.6667, 0.3545], ["Ga", 0.3333, 0.1667, 0.3545], ["Ga", 0.5, 0.5, 0.3545], ["Ga", 0.6667, 0.8333, 0.3545], ["Ga", 0.5, 0.0, 0.3545], ["Ga", 0.6667, 0.3333, 0.3545], ["Ga", 0.8333, 0.6667, 0.3545], ["Ga", 0.8333, 0.1667, 0.3545], ["N", 0.1667, 0.6667, 0.3417], ["N", 0.3333, 1.0, 0.3417], ["N", 0.1667, 0.1667, 0.3417], ["N", 0.3333, 0.5, 0.3417], ["N", 0.5, 0.8333, 0.3417], ["N", 0.5, 0.3333, 0.3417], ["N", 0.6667, 0.6667, 0.3417], ["N", 0.8333, 1.0, 0.3417], ["N", 0.6667, 0.1667, 0.3417], ["N", 0.8333, 0.5, 0.3417], ["N", 0.0, 0.8333, 0.3417], ["N", 1.0, 0.3333, 0.3417], ["H", 0.3333, 1.0, 0.3212], ["H", 0.1667, 0.1667, 0.3212], ["H", 0.3333, 0.5, 0.3212], ["H", 0.5, 0.8333, 0.3212], ["H", 0.6667, 0.6667, 0.3212], ["H", 0.6667, 0.1667, 0.3212], ["H", 0.8333, 0.5, 0.3212], ["H", 0.0, 0.8333, 0.3212], ["H", 1.0, 0.3333, 0.3212], ["Ga", 0.0205, 0.5118, 0.9975], ["Ga", 0.1562, 0.8541, 0.9999], ["Ga", 0.0098, 0.9924, 0.9997], ["Ga", 0.1782, 0.33, 0.0013], ["Ga", 0.3507, 0.6801, 0.9981], ["Ga", 0.3325, 0.1825, 0.0007], ["Ga", 0.4749, 0.4793, 0.9988], ["Ga", 0.6768, 0.8368, 0.9976], ["Ga", 0.4952, 0.0044, 0.0005], ["Ga", 0.6743, 0.3395, 0.9951], ["Ga", 0.8268, 0.6588, 0.0071], ["Ga", 0.8279, 0.1627, 0.9992], ["N", 0.1784, 0.6867, 0.0102], ["N", 0.3301, 0.0102, 0.0132], ["N", 0.161, 0.1606, 0.0155], ["N", 0.3305, 0.5078, 0.0144], ["N", 0.5142, 0.8453, 0.0125], ["N", 0.5101, 0.3371, 0.0129], ["N", 0.6552, 0.6569, 0.0104], ["N", 0.8423, 0.002, 0.0114], ["N", 0.6664, 0.171, 0.0124], ["N", 0.8438, 0.4997, 0.0117], ["N", 0.9866, 0.8246, 0.0169], ["N", 0.0047, 0.3336, 0.0103], ["Ga", 0.169, 0.6702, 0.0505], ["Ga", 0.3332, 0.0017, 0.052], ["Ga", 0.1658, 0.1656, 0.0533], ["Ga", 0.333, 0.5015, 0.0526], ["Ga", 0.502, 0.8352, 0.0514], ["Ga", 0.5023, 0.3337, 0.0517], ["Ga", 0.6626, 0.6655, 0.0518], ["Ga", 0.8351, 0.0007, 0.0511], ["Ga", 0.6661, 0.1675, 0.0513], ["Ga", 0.8344, 0.497, 0.0518], ["Ga", 0.0001, 0.8338, 0.0544], ["Ga", 0.0007, 0.333, 0.0508], ["N", 0.0, 0.5, 0.065], ["N", 0.1667, 0.8333, 0.065], ["N", 0.0, 0.0, 0.065], ["N", 0.1667, 0.3333, 0.065], ["N", 0.3333, 0.6667, 0.065], ["N", 0.3333, 0.1667, 0.065], ["N", 0.5, 0.5, 0.065], ["N", 0.6667, 0.8333, 0.065], ["N", 0.5, 0.0, 0.065], ["N", 0.6667, 0.3333, 0.065], ["N", 0.8333, 0.6667, 0.065], ["N", 0.8333, 0.1667, 0.065], ["Ga", 0.0, 0.5, 0.1042], ["Ga", 0.1667, 0.8333, 0.1042], ["Ga", 0.0, 0.0, 0.1042], ["Ga", 0.1667, 0.3333, 0.1042], ["Ga", 0.3333, 0.6667, 0.1042], ["Ga", 0.3333, 0.1667, 0.1042], ["Ga", 0.5, 0.5, 0.1042], ["Ga", 0.6667, 0.8333, 0.1042], ["Ga", 0.5, 0.0, 0.1042], ["Ga", 0.6667, 0.3333, 0.1042], ["Ga", 0.8333, 0.6667, 0.1042], ["Ga", 0.8333, 0.1667, 0.1042], ["N", 0.1667, 0.6667, 0.1171], ["N", 0.3333, 1.0, 0.1171], ["N", 0.1667, 0.1667, 0.1171], ["N", 0.3333, 0.5, 0.1171], ["N", 0.5, 0.8333, 0.1171], ["N", 0.5, 0.3333, 0.1171], ["N", 0.6667, 0.6667, 0.1171], ["N", 0.8333, 1.0, 0.1171], ["N", 0.6667, 0.1667, 0.1171], ["N", 0.8333, 0.5, 0.1171], ["N", 0.0, 0.8333, 0.1171], ["N", 1.0, 0.3333, 0.1171], ["Ga", 0.1667, 0.6667, 0.1563], ["Ga", 0.3333, 1.0, 0.1563], ["Ga", 0.1667, 0.1667, 0.1563], ["Ga", 0.3333, 0.5, 0.1563], ["Ga", 0.5, 0.8333, 0.1563], ["Ga", 0.5, 0.3333, 0.1563], ["Ga", 0.6667, 0.6667, 0.1563], ["Ga", 0.8333, 1.0, 0.1563], ["Ga", 0.6667, 0.1667, 0.1563], ["Ga", 0.8333, 0.5, 0.1563], ["Ga", 0.0, 0.8333, 0.1563], ["Ga", 1.0, 0.3333, 0.1563], ["N", 0.0, 0.5, 0.1692], ["N", 0.1667, 0.8333, 0.1692], ["N", 0.0, 0.0, 0.1692], ["N", 0.1667, 0.3333, 0.1692], ["N", 0.3333, 0.6667, 0.1692], ["N", 0.3333, 0.1667, 0.1692], ["N", 0.5, 0.5, 0.1692], ["N", 0.6667, 0.8333, 0.1692], ["N", 0.5, 0.0, 0.1692], ["N", 0.6667, 0.3333, 0.1692], ["N", 0.8333, 0.6667, 0.1692], ["N", 0.8333, 0.1667, 0.1692], ["Ga", 0.0, 0.5, 0.2085], ["Ga", 0.1667, 0.8333, 0.2085], ["Ga", 0.0, 0.0, 0.2085], ["Ga", 0.1667, 0.3333, 0.2085], ["Ga", 0.3333, 0.6667, 0.2085], ["Ga", 0.3333, 0.1667, 0.2085], ["Ga", 0.5, 0.5, 0.2085], ["Ga", 0.6667, 0.8333, 0.2085], ["Ga", 0.5, 0.0, 0.2085], ["Ga", 0.6667, 0.3333, 0.2085], ["Ga", 0.8333, 0.6667, 0.2085], ["Ga", 0.8333, 0.1667, 0.2085], ["N", 0.1667, 0.6667, 0.2213], ["N", 0.3333, 1.0, 0.2213], ["N", 0.1667, 0.1667, 0.2213], ["N", 0.3333, 0.5, 0.2213], ["N", 0.5, 0.8333, 0.2213], ["N", 0.5, 0.3333, 0.2213], ["N", 0.6667, 0.6667, 0.2213], ["N", 0.8333, 1.0, 0.2213], ["N", 0.6667, 0.1667, 0.2213], ["N", 0.8333, 0.5, 0.2213], ["N", 0.0, 0.8333, 0.2213], ["N", 1.0, 0.3333, 0.2213], ["H", 0.3333, 1.0, 0.2418], ["H", 0.1667, 0.1667, 0.2418], ["H", 0.3333, 0.5, 0.2418], ["H", 0.5, 0.8333, 0.2418], ["H", 0.6667, 0.6667, 0.2418], ["H", 0.6667, 0.1667, 0.2418], ["H", 0.8333, 0.5, 0.2418], ["H", 0.0, 0.8333, 0.2418], ["H", 1.0, 0.3333, 0.2418], ["O", 0.1784, 0.3507, 0.8931], ["Mg", 0.4763, 0.1223, 0.8176], ["O", 0.1393, 0.6712, 0.8055], ["N", 0.3331, 0.3503, 0.8313], ["N", 0.989, 0.1374, 0.8055], ["La", 0.7882, 0.8221, 0.87], ["N", 0.3807, 0.2514, 0.7213], ["La", 0.2756, 0.4854, 0.9403], ["N", 0.8295, 0.2595, 0.7581], ["O", 0.8057, 0.104, 0.8728], ["La", 0.7678, 0.5514, 0.6762], ["O", 0.0638, 0.7091, 0.8704], ["O", 0.0593, 0.5124, 0.9608], ["N", 0.7598, 0.2607, 0.6462], ["La", 0.8963, 0.6751, 0.7421], ["La", 0.8347, 0.8778, 0.792], ["La", 0.8482, 0.5268, 0.843], ["N", 0.397, 0.6915, 0.9615], ["O", 0.5049, 0.5638, 0.9203], ["La", 0.5139, 0.6642, 0.7437], ["O", 0.9269, 0.2928, 0.9151], ["N", 0.0774, 0.6277, 0.7353], ["Mg", 0.5032, 0.8703, 0.6847], ["Mg", 0.7978, 0.0237, 0.9374], ["Mg", 0.604, 0.1505, 0.9457], ["N", 0.4727, 0.6172, 0.5948], ["La", 0.6749, 0.4807, 0.9188], ["Mg", 0.5834, 0.4099, 0.7291], ["La", 0.2696, 0.809, 0.9432], ["O", 0.5855, 0.6723, 0.7899], ["La", 0.1544, 0.8637, 0.6778], ["O", 0.0217, 0.9913, 0.873], ["Mg", 0.9908, 0.1685, 0.8946], ["Mg", 0.9235, 0.4169, 0.7274], ["La", 0.4782, 0.1643, 0.6896], ["O", 0.8079, 0.5843, 0.6262], ["O", 0.6776, 0.479, 0.7639], ["N", 0.9905, 0.4983, 0.6044], ["Mg", 0.5747, 0.7412, 0.9385], ["O", 0.5631, 0.5154, 0.6537], ["O", 0.926, 0.7728, 0.6998], ["O", 0.0032, 0.837, 0.6442], ["O", 0.6767, 0.0504, 0.6953], ["O", 0.2893, 0.161, 0.5989], ["Mg", 0.019, 0.6831, 0.6234], ["O", 0.8756, 0.74, 0.9129], ["Mg", 0.4835, 0.6043, 0.6787], ["La", 0.5598, 0.4677, 0.8102], ["La", 0.0197, 0.2246, 0.7608], ["O", 0.8088, 0.4356, 0.8884], ["Mg", 0.8024, 0.2565, 0.6858], ["O", 0.4189, 0.2864, 0.9047], ["La", 0.0314, 0.3724, 0.6386], ["O", 0.9855, 0.0592, 0.9284], ["La", 0.832, 0.9333, 0.7034], ["N", 0.3853, 0.6875, 0.7047], ["O", 0.3439, 0.6586, 0.8461], ["O", 0.6069, 0.2985, 0.5981], ["O", 0.5324, 0.9892, 0.8313], ["O", 0.2383, 0.9643, 0.9127], ["O", 0.9399, 0.1135, 0.6521], ["N", 0.4112, 0.9329, 0.6562], ["La", 0.1691, 0.1074, 0.8348], ["La", 0.6276, 0.0535, 0.744], ["O", 0.7144, 0.8894, 0.8306], ["N", 0.6706, 0.3268, 0.8193], ["La", 0.2902, 0.0675, 0.7547], ["O", 0.2491, 0.9872, 0.8055], ["N", 0.7209, 0.3686, 0.706], ["O", 0.5079, 0.1369, 0.7739], ["O", 0.7865, 0.1512, 0.9625], ["La", 0.0671, 0.0463, 0.6255], ["Mg", 0.6978, 0.3189, 0.778], ["Mg", 0.0801, 0.8077, 0.7964], ["O", 0.0303, 0.8771, 0.765], ["Mg", 0.0595, 0.8524, 0.8934], ["O", 0.7416, 0.8466, 0.9619], ["N", 0.3169, 0.3267, 0.9731], ["O", 0.5293, 0.9701, 0.6], ["Mg", 0.2939, 0.7682, 0.7291], ["N", 0.2717, 0.1353, 0.6603], ["O", 0.1895, 0.4478, 0.7755], ["La", 0.4251, 0.09, 0.6211], ["O", 0.6761, 0.8761, 0.9096], ["Mg", 0.8837, 0.35, 0.9489], ["Mg", 0.184, 0.5557, 0.6882], ["Mg", 0.7797, 0.4004, 0.6174], ["O", 0.0353, 0.1029, 0.72], ["La", 0.2069, 0.2598, 0.6926], ["N", 0.5721, 0.1011, 0.9059], ["La", 0.1772, 0.4407, 0.8211], ["La", 0.5484, 0.927, 0.8813], ["Mg", 0.7642, 0.2405, 0.8923], ["O", 0.9783, 0.3941, 0.8462], ["O", 0.1224, 0.652, 0.6572], ["O", 0.6056, 0.801, 0.659], ["Mg", 0.9185, 0.8633, 0.9439], ["O", 0.0065, 0.3717, 0.6951], ["O", 0.3446, 0.0553, 0.8554], ["O", 0.1388, 0.3056, 0.6023], ["La", 0.2226, 0.1418, 0.9352], ["N", 0.6986, 0.3612, 0.9572], ["O", 0.65, 0.5752, 0.8569], ["Mg", 0.1728, 0.613, 0.7701], ["O", 0.4523, 0.002, 0.9646], ["N", 0.2717, 0.4735, 0.6577], ["N", 0.8437, 0.908, 0.5942], ["La", 0.2494, 0.8213, 0.8432], ["O", 0.3557, 0.9654, 0.7195], ["O", 0.2009, 0.8327, 0.6036], ["N", 0.0986, 0.9368, 0.9693], ["O", 0.6169, 0.5906, 0.7094], ["O", 0.2745, 0.6749, 0.9097], ["N", 0.7222, 0.8976, 0.7459], ["La", 0.7058, 0.0388, 0.6377], ["La", 0.3351, 0.7349, 0.6308], ["La", 0.4855, 0.7872, 0.8092], ["O", 0.9117, 0.751, 0.8183], ["La", 0.0662, 0.5016, 0.8893], ["O", 0.3818, 0.7687, 0.7642], ["La", 0.8012, 0.1555, 0.8282], ["La", 0.4074, 0.4538, 0.8757], ["Mg", 0.4089, 0.1168, 0.8914], ["La", 0.7029, 0.7137, 0.6241], ["La", 0.3676, 0.3916, 0.626]]}, "definitions": "The barrier for holes is the channel's valence edge less the insulator's, and that for electrons is the insulator's conduction edge less the channel's. By our own rule, the glass's valence edge passes over one filled level for every 20 anions, which in oxides usually puts it 0.2 to 0.7 eV under the highest, and with nitrogen can put it further. Its conduction edge passes over up to as many empty levels that are spread over fewer than ten atoms.", "run_times": ["r²SCAN and HSE06 on the channel's crystal (4 atoms): 11 s on 16 vCPUs (Intel Xeon).", "melt, quench and vibrations of the glass with PET-MAD, 6 runs (100 atoms): 1,719 to 1,904 s each on 4 vCPUs (AMD EPYC).", "r²SCAN relaxation of the glass in the DFT code, 6 runs (100 atoms): 181 to 784 s each on 16 vCPUs (AMD EPYC, Intel Xeon).", "levels of the glass in the DFT code, once with HSE06 and twice with dielectric-dependent PBE0, 6 runs (100 atoms): 412 to 674 s each on 16 vCPUs (AMD EPYC, Intel Xeon).", "melt and quench of the insulator on the channel with PET-MAD, 10 runs (293 atoms): 895 to 1,845 s each on 16 vCPUs (AMD EPYC, Intel Xeon).", "r²SCAN relaxation of the stack in the DFT code, 10 runs (383 atoms): 543 to 1,106 s each on 16 vCPUs (AMD EPYC, Intel Xeon)."]}